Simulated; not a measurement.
{"formula": "YSc3Pd4", "space_group": "P4/mmm", "property": "orbital make-up of the electronic states", "method": {"name": "r²SCAN, with Löwdin's projections of the states", "program": "our DFT code", "known_error": "In our tests on 61 crystals, our DFT code and VASP agreed within 0.05 eV on a centre and 1 point on a share nine times in ten, but another choice of orbitals often changes a share by 10 to 60% of itself, and typically moves a centre by 0.1 eV, or by 0.3 for an early metal's d and 0.7 for a metal's p."}, "notes": ["Our DFT code projects the states on free atoms' orbitals, made orthogonal by Löwdin's method, and our own script averages over energy, so counts and shares are approximate.", "A shell's centre is the mean energy of the middle 80% of its filled states, over all its element's atoms, and its marks are the means around their 10% and 90% points. Its count includes its share of the bonds, so a formally empty shell has one too.", "Energies are from the Fermi level, and states are counted down to −12 eV, or −17 for Y 4d and Sc 3d. A shell may have gaps between its marks, so its centre is a mean and needn't be a level. Weight in a distant band can pull a mark far out, and the centre too.", "Densities of states are of both spins, and are converged to about 5%, except beside narrow peaks and in dips. Those at the Fermi level are averaged over about 0.1 eV, so beside a steep edge they take in its tail.", "The rest of the states lies in shells that aren't named, such as most elements' outer s, or in no orbital, as between the atoms. Most metals' empty p shells aren't projected on, so their neighbours' counts and shares take in part of that weight.", "The d shells of Y and Sc are wide enough to take in part of the neighbours' states, so their weight in the filled states and at the Fermi level can be too high."], "structure": {"cell": {"a": 4.734, "c": 6.697}, "sites": [["Y", "1a", 0, 0, 0], ["Sc", "1b", 0, 0, 0.5], ["Sc", "1c", 0.5, 0.5, 0], ["Sc", "1d", 0.5, 0.5, 0.5], ["Pd", "4i", 0, 0.5, 0.2636]], "relaxed_in": "r²SCAN", "starting_structure": "a calculated one from the Alexandria database"}, "values": {"filled_shells": {"Y 4d": {"electrons_per_atom": 2.1, "centre_eV": -2.65, "lower_mark_eV": -4.6, "upper_mark_eV": -0.4}, "Sc 3d": {"electrons_per_atom": 1.7, "centre_eV": -2.37, "lower_mark_eV": -4.5, "upper_mark_eV": -0.3}, "Pd 4d": {"electrons_per_atom": 9.3, "centre_eV": -3.63, "lower_mark_eV": -4.5, "upper_mark_eV": -2.5}}, "states_at_the_fermi_level_per_eV_per_atom": 0.59, "mean_states_per_eV_per_atom_in_ranges_from_the_fermi_level": {"−1.5 to 0 eV": 0.48, "−0.3 to 0 eV": 0.57, "0 to 0.3 eV": 0.69, "0 to 1.5 eV": 1.1}, "shares_at_the_fermi_level_percent": {"Sc 3d": 45, "Pd 4d": 15, "Y 4d": 13, "the rest": 27}, "states_at_the_fermi_level_per_eV_per_atom_of_its_element": {"Y 4d": 0.61, "Sc 3d": 0.71, "Pd 4d": 0.18}}, "ground_state": {"method": "r²SCAN", "program": "our DFT code", "energy_above_hull_meV_per_atom": 27, "magnetic_order": "none"}, "notes_on_the_results": {"notes": ["Within 1.5 eV of the Fermi level the density of states, per eV and atom and averaged over about 0.1 eV, is highest (1.72) at +1.15 eV. Within 1.5 eV of the Fermi level it is lowest (0.36) at −1.05 eV."]}, "run_times": {"this_property": ["Our DFT code, r²SCAN single point with density of states (8 atoms, 384 k-points, 1,960-point k-mesh for the density of states): 16 s on 16 vCPUs (AMD EPYC)."]}}